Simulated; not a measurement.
{"formula": "SrLaSbTe", "space_group": "R3m", "property": "point defect", "of": {"defect": "O on Sb's site"}, "method": {"name": "HSE06 supercell at one k-point, with the atoms held where r²SCAN+rVV10 left them after a search in PBEsol, and corrected for its size", "program": "VASP 6.6.1, with our DFT code for the band gap and the permittivities, and pydefect 0.10.1 for the correction"}, "notes": ["Charges from +1 to −1 were calculated, in a supercell of 48 atoms whose images lie 12.4 Å apart. There, at one mean-value k-point, away from Γ, VASP relaxed ten defect structures with PBEsol, and then, with r²SCAN+rVV10, the best at each charge that the defect held. A relaxation stops, often at its first step in the second functional, once it is predicted to gain under 4 meV more in the first or 8 meV in the second, and that gain is counted. One that runs out of steps may have up to 50 meV left. The size correction (after Kumagai and Oba) uses a static permittivity of 14.7 to 19.0 by axis.", "Only the nearest neighbours are listed, so longer bonds may be left out.", "A shallow level's depth isn't the hybrid's own, since the model takes its mass and permittivity from the study in r²SCAN.", "The remaining notes are on the crystal's structure and ground state.", "Without spin–orbit coupling, a narrow gap in r²SCAN+rVV10 of a compound of Sb, Te, Hg or Tl can be too wide as well as too narrow.", "With spin–orbit coupling a gap in r²SCAN+rVV10 is usually too narrow, so it needn't be nearer the real one than the gap without."], "caution": "Some of these results are doubtful; see the notes after them.", "structure": {"cell": {"a": 4.674, "c": 22.954}, "sites": [["Sr", "3a", 0, 0, 0], ["La", "3a", 0, 0, 0.4928], ["Sb", "3a", 0, 0, 0.7514], ["Te", "3a", 0, 0, 0.2448]], "relaxed_in": "r²SCAN+rVV10", "starting_structure": "a calculated one from the Alexandria database"}, "values": {"host_band_gap_eV": 0.91, "stable_charges": [1, 0], "transition_levels": [{"charges": "+1/0", "above_valence_band_eV": 0.9, "below_conduction_band_eV": 0.01, "kind": "shallow donor"}]}, "ground_state": {"method": "r²SCAN+rVV10", "program": "our DFT code", "energy_above_hull_meV_per_atom": 66, "magnetic_order": "none"}, "notes_on_the_results": {"notes": ["VASP then ran HSE06 on two of the defect's structures and on the perfect cell, with the atoms held. Those are the states that were stable in r²SCAN or might become so, and the hybrid hasn't tested any other charge. The valence-band top is the perfect cell's highest level, moved by r²SCAN's step from its k-point to the true top, and the gap of 0.9 eV is HSE06's by our DFT code. These values leave out spin–orbit coupling, which narrows the ground state's gap by 0.20 eV.", "As the Fermi level rises through the gap, the defect's charge goes from +1 to 0. (+1/0) is shallow: no deeper state of its electron was found, and a hydrogen-like model with a calculated band mass of 0.32 free-electron masses binds it by roughly 0.014 eV. No negative state was found to be stable in the gap.", "Counting from the valence-band top, the study from r²SCAN+rVV10's energies, in the same gap, has (+1/0) shallow, about 0.014 eV from the conduction-band bottom by a hydrogen-like model.", "At a charge of +1, it has 3 La at 2.38 Å, where Sb had 3 La at 3.20 Å and 3 Sr at 3.33 Å (of which 3 Sr are now 4.37 Å away), and lies 1.2 Å off the site.", "In HSE06 some of the charge is in a band at a charge of 0, so that state is left out.", "Much of the conduction-band bottom lies on La, whose 4f levels r²SCAN+rVV10 misplaces, so the defect's levels are less sure than usual. At a charge of −1 the extra electrons spread widely from each of the search's usual starting structures that settled in PBEsol, whose conduction band lies too low. So four distorted starting structures were relaxed again at a k-point where that band lies 0.23 eV higher. None gave a settled structure with those electrons localised in the gap. A DX centre isn't ruled out.", "These further numbers aren't settled. A state at a charge of 0 isn't counted, since some of the charge is in a band. If it is counted, then by HSE06's own states, at +1 and 0, (+1/0) lies 0.37 eV inside the conduction band. The energy of so spread an electron depends on the cell. At its one k-point, the perfect crystal's lowest empty level lies 0.51 eV above the conduction-band bottom, and the electron gains up to 0.08 eV by exchange with itself."], "on_the_method": {"known_error": "Twenty donors' levels were 0.13 eV from measured ones on average, but the eight deeper than 0.1 eV were 0.3 off and the worst 1.2."}}, "run_times": {"this_property": ["Our DFT code, r²SCAN single point, 2 runs (4 atoms): 5 s (64 k-points) and 9 s (256 k-points) on 4 vCPUs (AMD EPYC).", "Our DFT code, r²SCAN single point with band energies, 3 runs (4 atoms): from 6 s (108 k-points, bands at 4 k-points) to 13 s (196 k-points, bands at 98 k-points) on 4 vCPUs (AMD EPYC), summing to 27 s.", "Our DFT code, HSE06 single point (4 atoms, 108 k-points): 15 s on 16 vCPUs (AMD EPYC).", "Our DFT code, r²SCAN DFPT Γ-point phonons, permittivity and Born charges with their ground state (4 atoms, 196 k-points, further k-points of its own for the field's response): 38 s on 16 vCPUs (AMD EPYC).", "pydefect, finite-size charge corrections, 10 runs: 2 to 3 s each on 4 vCPUs, summing to 22 s.", "Its runs, timed or not, include those on the perfect crystal, and the semilocal search for the defect's structures."]}}